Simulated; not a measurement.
{"formula": "AgCu2InF8", "space_group": "I-4", "property": "electric field gradients and quadrupole couplings", "method": {"name": "r²SCAN+U (U = 3 eV on Cu)", "program": "dft", "known_error": "In our tests on 74 crystals, none a known magnet or with a U, 83 quadrupole couplings lay typically 10% from the measured ones, but small ones can be far off, and in four salts with nearly degenerate d orbitals Fe's Mössbauer splittings were mostly 1.6 to 3 times too large."}, "notes": ["The gradients are for atoms at rest. Vzz is the tensor's principal value of largest size. A coupling is the size of eQVzz/h, for the isotope's tabulated quadrupole moment Q (Stone, IAEA, INDC(NDS)-0833, 2021). A site's number counts its element's sites in the structure's order.", "Spin–orbit coupling is left out, which can move the gradients at and beside In. In our tests it moved some heavy elements' by next to nothing, and Bi's in Bi₂Se₃ by over half.", "The gradients are those of the magnetic state, whose order, uneven filling of the orbitals or slight distortion can give a site a gradient or an asymmetry that the structure's symmetry forbids. Where it makes a site's atoms differ, the largest is given. An NQR line leaves out the hyperfine field of that order, which would split it.", "The remaining notes are on the crystal's structure and ground state.", "In our tests on five chlorides and bromides, the gap in r²SCAN with a U was up to 1.5 eV too narrow. We have tested no fluoride, whose gap may be several eV too narrow.", "r²SCAN+U can choose the wrong magnetic order, or give one to a crystal that really has none.", "Where Cu is beyond divalent, the gap and the moments can be false: r²SCAN with a U gave both to LaCuO₃, whose films are paramagnetic metals (Wang et al., arXiv:2504.07369, 2025)."], "caution": "The crystal's structure or ground state is in some doubt; see the notes after the results.", "structure": {"cell": {"a": 5.394, "c": 10.377}, "sites": [["Ag", "2a", 0, 0, 0], ["Cu", "2b", 0, 0, 0.5], ["Cu", "2c", 0, 0.5, 0.25], ["In", "2d", 0, 0.5, 0.75], ["F", "8g", 0.1301, 0.2974, 0.5725], ["F", "8g", 0.1958, 0.7701, 0.1928]], "relaxed_in": "r²SCAN+U (U = 3 eV on Cu)", "starting_structure": "a calculated one from the Alexandria database"}, "values": {"sites": {"Ag": {"Vzz_1e21_V_per_m2": 3.54, "asymmetry": 0.0}, "Cu1": {"Vzz_1e21_V_per_m2": -24.9, "asymmetry": 0.0, "Vzz_axis": "along c", "isotope": "63Cu", "quadrupole_coupling_size_MHz": 132, "highest_NQR_line_MHz": 66.2}, "Cu2": {"Vzz_1e21_V_per_m2": -20.2, "asymmetry": 0.0, "Vzz_axis": "along c", "isotope": "63Cu", "quadrupole_coupling_size_MHz": 108, "highest_NQR_line_MHz": 53.8}, "In": {"Vzz_1e21_V_per_m2": 1.57, "asymmetry": 0.0, "isotope": "115In", "quadrupole_coupling_size_MHz": 29.2, "highest_NQR_line_MHz": 4.87}, "F1": {"Vzz_1e21_V_per_m2": 9.73, "asymmetry": 0.74}, "F2": {"Vzz_1e21_V_per_m2": 11.4, "asymmetry": 0.39}}}, "ground_state": {"method": "r²SCAN+U", "program": "dft", "energy_above_hull_meV_per_atom": 86, "magnetic_order": "ferromagnetic", "kind_of_order_is_decided_in_this_method": false}, "notes_on_the_results": {"notes": ["By Löwdin's projections, Cu1's d orbitals hold 9.15 electrons, and dxy + dx²−y² − (dxz + dyz)/2 − dz² is −0.80, with z along the axis of Vzz; Cu2's d orbitals hold 9.16 electrons, and dxy + dx²−y² − (dxz + dyz)/2 − dz² is −0.76, with z along the axis of Vzz. These counts move charge from anions to cations, so they compare only between sites with like neighbours, and to about 0.03 electron. A positive imbalance makes Vzz more positive, but uneven p orbitals, which aren't counted, often outweigh it.", "The remaining notes are on the crystal's structure and ground state.", "The magnetic order is undecided, since the lowest states are too close to rank with confidence.", "The gap depends on the order: in r²SCAN+U and on the same k-points, another state, with opposed spins and no net moment, has a gap that is 0.06 eV wider.", "The electrons with a U may settle in several states, and this is the lowest that a search found in this cell."]}, "run_times": {"this_property": ["r²SCAN+U single point with electric field gradients (12 atoms, 256 k-points, spin-polarised): 57 s on 4 vCPUs (AMD EPYC).", "r²SCAN+U single point (12 atoms, 256 k-points, spin-polarised): 64 s on 4 vCPUs (AMD EPYC).", "Together these used 8.1 vCPU-minutes."]}}